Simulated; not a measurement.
{"formula": "Pd4PtIn5", "space_group": "P4/mmm", "property": "optical response and colour of a metal", "method": {"name": "r²SCAN", "program": "dft", "known_error": "In our tests on 21 metals, its reflectance near 633 nm missed the measured one by 4 percentage points in the median, but by 19 to 28 in copper, TiN and AuAl₂, and in an earlier test by 38 in VN."}, "notes": ["The spectrum is that of independent particles, without local fields or spin–orbit coupling. The free electrons' damping isn't calculated, but taken as 0.1 eV. The transitions between bands are smeared by 0.1 eV, and their lifetimes, which would smooth peaks and dips, are left out.", "A reflectance is a flat surface's at normal incidence, and the colour is that of its mirror reflection in daylight. They and ε are means over polarisations. The film is free-standing and has that mean ε, and the sunlight is AM1.5G. The sphere is far smaller than the wavelength, and a value for a range is a mean over photon energy.", "The lowest plasmon is taken as the first energy at which ε₁ rises through zero with an ε₂ under 2, or under 5 if that zero is sharp. The strongest peak of energy loss can lie far higher. Over 8 eV ε₁ often grazes zero, so the plasmon can be many eV wide, and another zero could have counted. Its energy hasn't been tested against measurement."], "values": {"unscreened_plasma_energy_of_free_electrons_eV": 7.35, "least_unscreened_plasma_energy_over_polarisations_eV": 7.07, "polarisation_of_plasmon_and_onset": "none, as they are those of the mean ε", "lowest_plasmon_eV": 11.51, "interband_onset_eV": null, "reflectance_percent": {"450 nm": 42, "550 nm": 45, "633 nm": 46, "650 nm": 51}, "permittivity_at_633_nm": {"ε1": -2.6, "ε2": 6.7}, "interband_ε2": {"0.5 eV": 19, "0.75 eV": 5.0, "1 eV": 2.4, "1.25 eV": 2.3, "1.5 eV": 2.7, "2 eV": 6.7, "3 eV": 9.4, "5 eV": 7.2}, "plasmonic_quality_−ε1/ε2_at_633_nm": 0.38, "colour_CIELAB": {"L*": 73, "a*": -1, "b*": 3, "C*": 3}, "sunlight_absorbed_by_an_opaque_piece_percent": 30, "daylight_through_a_10_nm_film_percent": 43, "width_of_hyperbolic_range_eV": 0.0, "absorption_of_a_small_sphere_in_water_um2_per_um3": {"400 to 700 nm": 28, "700 to 1350 nm": 4.2}, "mean_interband_ε2_from_800_to_2500_nm": 4.5}, "structure": {"cell": {"a": 3.275, "c": 16.304}, "sites": [["Pd", "2g", 0, 0, 0.2008], ["Pd", "2g", 0, 0, 0.4001], ["Pt", "1a", 0, 0, 0], ["In", "1d", 0.5, 0.5, 0.5], ["In", "2h", 0.5, 0.5, 0.1004], ["In", "2h", 0.5, 0.5, 0.3007]], "relaxed_in": "r²SCAN", "starting_structure": "a calculated one from the Alexandria database"}, "ground_state": {"method": "r²SCAN", "program": "dft", "energy_above_hull_meV_per_atom": 43, "magnetic_order": "none"}, "notes_on_the_results": {"notes": ["The free electrons' plasma energy is 7.35 eV (7.5 across c and 7.1 along c). The mean ε₁ first rises through zero at 3.81 eV, but with an ε₂ of 6.6 that is too damped to count as a plasmon. The lowest zero that is sharp, or has little loss, is the plasmon at 11.51 eV.", "Up to 8 eV, the mean ε₂ of the transitions between bands has local peaks of 9.4 at 2.9 eV and 8.9 at 5.6 eV. It is already over 1 at 0.3 eV, the lowest energy that is looked at, so no onset is given. A clear window, in which it stays under 1 just above the plasmon, is looked for only where the plasmon lies under 5 eV.", "Between 0.5 and 5 eV, a small sphere of it in water absorbs with its most prominent peak at 1.87 eV, where its cross-section for each volume is 36 μm² per μm³ and ε is −4.1 + 5.5i for the polarisation that absorbs most. By 5 eV that cross-section has risen further, to 51. The sphere's plasmon needs ε₁ near −3.5 and a small ε₂."]}, "run_times": {"this_property": ["r²SCAN single point with independent-particle optics (10 atoms, 507 k-points, 157 bands, k·p interpolation between the k-points): 2.2 min on 4 vCPUs (AMD EPYC)."]}}